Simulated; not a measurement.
{"material": "RhSn2", "space_group": "I4/mcm (140)", "method": "Plane-wave PAW DFT in our DFT code, on a perfect, fully ordered crystal, which may really be disordered, or stable only at another pressure or temperature. The main method, r²SCAN, relaxed it at 0 K within its space group, and searched its primitive cell for a lower electronic or magnetic state. Its Fermi surface is in r²SCAN, PBEsol, LAK (the meta-GGA of Lebeda, Aschebrock and Kümmel), HSE06 and r²SCAN with spin–orbit coupling, all from that structure and any moments, with no further search. Spin–orbit coupling is left out unless it's named. The interpolated bands were cut into sheets at a row of energies, for a thermal mean at 295 K, and Chambers's formula was summed over the electrons' semiclassical orbits on them, without magnetic breakdown. Except in any section on phonons, the scattering isn't calculated. Every state is assumed to have either the same mean free path λ or the same relaxation time, whose size then cancels from the weak-field Hall coefficient. In r²SCAN, PBEsol, LAK, HSE06 and r²SCAN with spin–orbit coupling the sheets are the program's coarser ones, since the run with the usual ones failed. The Hall tensors for assumed scattering in r²SCAN, PBEsol, LAK, HSE06 and r²SCAN with spin–orbit coupling, at 295 K, and any bands' parts of them, come instead from further runs, in which our own code summed the weak-field limit of Chambers's formula over the sheets' triangles, with no orbits. Those sheets were cut at the usual accuracy, though in PBEsol, LAK, HSE06 and r²SCAN with spin–orbit coupling without the program's optional refinement.", "definitions": "The Hall tensor R is that of E = (R B) × J, and is negative for electrons. Its mean is a third of its trace. The Hall density is 1/|eR|, from that mean, and counts the carriers only for a single round pocket. ρλ is the resistivity times an equal path, and its mean is that of the mean conductivity. The Hall mobility is the size of the mean R over the mean resistivity, so in an anisotropic metal it mixes directions. It's left out where the anisotropy is extreme, or puts it above the mobility for every choice of axes. The ballistic conductance is per area of the named plane. x lies along a, y in the plane of a and b, and z at right angles to both.", "tests": "Our tests, as shares of a Hall tensor's largest component (or of 0.5e-10 m³/C, if that is more), for assumed scattering: in the main method, finer meshes and sheets moved about 4,000 metals' tensors at 0 K by a median 0.3%, about one in 100 by over 10%, and the worst by 56%. Our own sum over the triangles stands in for the orbits where the usual sheets failed, where ρλ differs over tenfold between directions, or where the tensors at 0 and 295 K lie very far apart. In PBEsol, VASP with BoltzTraP2 repeated 131 cells of up to 8 atoms within a median 2.5% for equal paths and 5% for equal times, though a tenth were over about 20% off, and the worst 73%. The finer settings moved the mean transverse magnetoresistance at 100 T nm by a median 0.3% of itself and up to 20%, where it's over 0.001%. HSE06's k-mesh is twice as coarse as the others', and neither it nor the phonons' meshes were tested.", "lab_check": "Our Hall coefficients missed their lab check, which was fixed beforehand for equal paths. In 15 nonmagnetic compounds at room temperature, two of them silicides and none an aluminide, the main method's differed from the measured ones by a median 59%, with one sign wrong, and 5 of 14 elements' signs were wrong too. For equal times the compounds' differed by 57%, with no sign wrong. With the phonons' own scattering they differed by 39%, with no sign wrong, in the 14 that gave a value. Most of the measurements are of films or were read off figures, and three doubtful ones were left out. Other studies of three of our worst misses, which we looked for only afterwards, differ from those used by up to tenfold and lie nearer to ours, so these figures may overstate our errors up to twofold.", "series": ["The Rh–Sn system: Hall coefficients", "Crystals in I4/mcm with 2 Rh and 4 X in the primitive cell: Hall coefficients"], "doubts": ["Some of these results are doubtful; see the notes after them."], "with_the_phonons'_scattering": {"method": "The linearised Boltzmann equation was solved at 295 K, at each functional's own 0 K lattice and without spin–orbit coupling, with harmonic phonons and their couplings from density-functional perturbation theory. It leaves out thermal expansion, anharmonicity, defects and all other scattering. The mean free path is ρλ over the resistivity, averaged over three axes.", "by_method": {"r²SCAN": {"Hall_coefficient_1e-10_m3_C": {"field along a": 3.99, "field along c": 0.414, "mean": 2.8}, "resistivity_uohm_cm": {"along a": 15.4, "along c": 30.2, "mean": 18.4}, "mean_free_path_nm": 7.99, "Hall_mobility_cm2_V_s": 15.0, "cell_lengths_A": [6.433, 6.433, 5.716]}}, "the_resistivity's_lab_check": "This method missed its lab check. At room temperature the main method differed from the measured phonon-limited resistivities of 10 compounds by a factor of 1.6 on average (7 too low). Studies of one compound can differ by 70%. It differed from 16 less certain values, most of which include defects' resistance, by a factor of 1.9 on average (15 too low)."}, "Hall_coefficient_at_295_K_for_assumed_scattering_1e-10_m3_C": {"r²SCAN": {"equal_mean_free_paths": {"field along a": 2.37, "field along c": 0.356, "mean": 1.7}, "equal_relaxation_times": {"field along a": 3.56, "field along c": 0.49, "mean": 2.54}}, "PBEsol": {"equal_mean_free_paths": {"field along a": 2.02, "field along c": -2.15, "mean": 0.631}, "equal_relaxation_times": {"field along a": 3.21, "field along c": -1.68, "mean": 1.58}}, "LAK": {"equal_mean_free_paths": {"field along a": 2.01, "field along c": 0.218, "mean": 1.41}, "equal_relaxation_times": {"field along a": 3.58, "field along c": 0.55, "mean": 2.57}}, "HSE06": {"equal_mean_free_paths": {"field along a": 2.51, "field along c": 0.944, "mean": 1.99}, "equal_relaxation_times": {"field along a": 3.83, "field along c": 0.924, "mean": 2.86}}, "r²SCAN with spin–orbit coupling": {"equal_mean_free_paths": {"field along a": 2.51, "field along c": -0.082, "mean": 1.65}, "equal_relaxation_times": {"field along a": 3.86, "field along c": -0.294, "mean": 2.47}}}, "its_mean_for_equal_paths": {"sign": "All 5 methods with a value have it positive, though they share that assumption.", "range_across_methods_1e-10_m3_C": 1.36, "as_percent_of_their_mean_size": 92.0}, "from_that_mean": {"r²SCAN": {"sign": "as of holes", "Hall_density_1e22_per_cm3": 3.68, "Hall_density_per_atom": 0.725, "Hall_mobility_for_each_nm_of_path_cm2_V_s": 1.13}, "PBEsol": {"sign": "as of holes", "Hall_density_1e22_per_cm3": 9.89, "Hall_density_per_atom": 1.95, "Hall_mobility_for_each_nm_of_path_cm2_V_s": 0.425}, "LAK": {"sign": "as of holes", "Hall_density_1e22_per_cm3": 4.42, "Hall_density_per_atom": 0.871, "Hall_mobility_for_each_nm_of_path_cm2_V_s": 0.948}, "HSE06": {"sign": "as of holes", "Hall_density_1e22_per_cm3": 3.14, "Hall_density_per_atom": 0.619, "Hall_mobility_for_each_nm_of_path_cm2_V_s": 1.33}, "r²SCAN with spin–orbit coupling": {"sign": "as of holes", "Hall_density_1e22_per_cm3": 3.79, "Hall_density_per_atom": 0.746, "Hall_mobility_for_each_nm_of_path_cm2_V_s": 1.05}}, "by_band_in_r²SCAN_for_equal_paths": {"about": "The bands near the Fermi level, upwards in energy, but for those with next to no part. Two that a screw axis sticks together on a face of the zone count as one.", "bands": [{"percent_of_the_conductivity": 4.2, "part_of_the_mean_Hall_coefficient_1e-10_m3_C": 1.32}, {"percent_of_the_conductivity": 47.5, "part_of_the_mean_Hall_coefficient_1e-10_m3_C": 3.33}, {"percent_of_the_conductivity": 48.3, "part_of_the_mean_Hall_coefficient_1e-10_m3_C": -2.95}]}, "magnetoresistance": {"about": "The rise of the resistivity in a field, in % and to no finer than 0.001, for equal paths. It depends only on the field times the path. A mean is over fields and currents along x, y and z. These values have no lab check.", "transverse_mean": {"r²SCAN": {"100 T nm": 2.3, "1000 T nm": 53.0}, "PBEsol": {"100 T nm": 2.6, "1000 T nm": 56.0}, "LAK": {"100 T nm": 2.0, "1000 T nm": 48.0}, "HSE06": {"100 T nm": 2.0, "1000 T nm": 51.0}, "r²SCAN with spin–orbit coupling": {"100 T nm": 2.0, "1000 T nm": 51.0}}, "longitudinal_mean": {"r²SCAN": {"100 T nm": 1.3, "1000 T nm": 19.0}, "PBEsol": {"100 T nm": 1.4, "1000 T nm": 21.0}, "LAK": {"100 T nm": 1.2, "1000 T nm": 17.0}, "HSE06": {"100 T nm": 1.3, "1000 T nm": 19.0}, "r²SCAN with spin–orbit coupling": {"100 T nm": 1.1, "1000 T nm": 18.0}}, "in_r²SCAN_at_100_T_nm": {"field along x": {"current along x": 1.3, "current along y": 2.4, "current along z": 1.7}, "field along y": {"current along x": 2.5, "current along y": 1.3, "current along z": 1.7}, "field along z": {"current along x": 2.8, "current along y": 2.8, "current along z": 1.2}}}, "Fermi_surface": {"r²SCAN": {"rho_lambda_1e-16_ohm_m2": {"along a": 13.5, "along c": 19.4, "mean": 15.1}, "mean_speed_1e5_m_s": 7.89, "ballistic_conductance_1e15_S_m2": {"(001)": 0.433, "(100)": 0.546, "(110)": 0.516, "(101)": 0.478, "(111)": 0.487}}, "PBEsol": {"rho_lambda_1e-16_ohm_m2": {"along a": 13.2, "along c": 19.5, "mean": 14.8}, "mean_speed_1e5_m_s": 7.39, "ballistic_conductance_1e15_S_m2": {"(001)": 0.433, "(100)": 0.551, "(110)": 0.531, "(101)": 0.483, "(111)": 0.496}}, "LAK": {"rho_lambda_1e-16_ohm_m2": {"along a": 13.3, "along c": 19.8, "mean": 14.9}, "mean_speed_1e5_m_s": 8.28, "ballistic_conductance_1e15_S_m2": {"(001)": 0.431, "(100)": 0.562, "(110)": 0.519, "(101)": 0.48, "(111)": 0.49}}, "HSE06": {"rho_lambda_1e-16_ohm_m2": {"along a": 13.4, "along c": 19.5, "mean": 14.9}, "mean_speed_1e5_m_s": 9.04, "ballistic_conductance_1e15_S_m2": {"(001)": 0.436, "(100)": 0.552, "(110)": 0.523, "(101)": 0.479, "(111)": 0.489}}, "r²SCAN with spin–orbit coupling": {"rho_lambda_1e-16_ohm_m2": {"along a": 14.2, "along c": 20.0, "mean": 15.7}, "mean_speed_1e5_m_s": 7.69, "ballistic_conductance_1e15_S_m2": {"(001)": 0.418, "(100)": 0.522, "(110)": 0.494, "(101)": 0.459, "(111)": 0.467}}}, "at_0_K": {"Hall_coefficient_1e-10_m3_C": {"r²SCAN": {"equal_mean_free_paths": {"field along a": 2.35, "field along c": 1.42, "mean": 2.04}, "equal_relaxation_times": {"field along a": 3.52, "field along c": 1.23, "mean": 2.75}}}, "largest_change_of_a_component_with_finer_meshes_and_sheets_in_r²SCAN": {"equal_mean_free_paths": {"1e-10_m3_C": 0.004, "percent_of_the_largest_component": 0.2}, "equal_relaxation_times": {"1e-10_m3_C": 0.004, "percent_of_the_largest_component": 0.1}}}, "second_code": {"method": "VASP 6.6.1's PBEsol bands on the same structure, interpolated by BoltzTraP2 and summed at 295 K by our own code. That interpolation converges slowly where bands cross, so its values on a coarser mesh are given too.", "Hall_coefficient_1e-10_m3_C_from_3720_distinct_k_points": {"equal_mean_free_paths": {"field along a": 1.68, "field along c": -2.0, "mean": 0.452}, "equal_relaxation_times": {"field along a": 3.14, "field along c": -1.46, "mean": 1.61}}, "Hall_coefficient_1e-10_m3_C_from_1650_distinct_k_points": {"equal_mean_free_paths": {"field along a": 1.68, "field along c": -1.9, "mean": 0.49}, "equal_relaxation_times": {"field along a": 3.4, "field along c": -1.2, "mean": 1.87}}, "largest_difference_from_dft's_PBEsol_as_percent_of_its_largest_component": {"equal_mean_free_paths": 16.0, "equal_relaxation_times": 7.0}}, "copper_calculated_likewise": {"Hall_coefficient_at_295_K_1e-10_m3_C": {"with_the_phonons'_scattering": {"r²SCAN": -0.399, "PBEsol": -0.389, "RPBE": -0.477}, "equal_mean_free_paths": {"r²SCAN": -0.357, "PBEsol": -0.358, "LAK": -0.35, "HSE06": -0.375}, "equal_relaxation_times": {"r²SCAN": -0.452, "PBEsol": -0.453, "LAK": -0.444, "HSE06": -0.472}}, "transverse_magnetoresistance_at_100_T_nm_percent": {"r²SCAN": 0.027, "PBEsol": 0.027, "LAK": 0.027, "HSE06": 0.028}}, "structure_in_r²SCAN": {"conventional_cell": {"lengths_A": [6.4326, 6.4326, 5.716], "angles_deg": [90.0, 90.0, 90.0]}, "primitive_vectors_A": [[-3.2163, 3.2163, 2.858], [3.2163, -3.2163, 2.858], [3.2163, 3.2163, -2.858]], "fractional_sites": [["Rh", 0.25, 0.25, 0.0], ["Rh", 0.75, 0.75, 0.0], ["Sn", 0.6624, 0.1624, 0.8247], ["Sn", 0.3376, 0.8376, 0.1753], ["Sn", 0.1624, 0.3376, 0.5], ["Sn", 0.8376, 0.6624, 0.5]]}, "notes_on_the_results": {"doubts": ["In HSE06 the program warned of a possible lower state, with a gap or unpaired spins, though true metals can get that warning too. None was searched for.", "In r²SCAN its bands' parts of the mean Hall coefficient for equal paths nearly cancel, so unequal scattering could change even its sign."]}, "run_times": ["r²SCAN relaxation of the crystal, with a search for lower electronic states, in our DFT code (6 atoms): 874 s on 32 vCPUs (Intel Xeon).", "r²SCAN Fermi sheets at 295 K, with their orbits in a magnetic field, in our DFT code, in which at least one calculation stopped for want of memory: 43 s on 16 vCPUs (AMD EPYC 9R45).", "r²SCAN Fermi sheets at 295 K, with their orbits in a magnetic field, in our DFT code (6 atoms): 214 s on 16 vCPUs (Intel Xeon).", "r²SCAN Fermi sheets at 0 K, with their orbits in a magnetic field, in our DFT code, 2 runs (6 atoms): 27 to 64 s each on 16 vCPUs (AMD EPYC, Intel Xeon).", "PBEsol Fermi sheets at 295 K, with their orbits in a magnetic field, in our DFT code, in which at least one calculation stopped for want of memory: 23 s on 16 vCPUs (AMD EPYC 9R45).", "PBEsol Fermi sheets at 295 K, with their orbits in a magnetic field, in our DFT code (6 atoms): 49 s on 16 vCPUs (AMD EPYC).", "LAK Fermi sheets at 295 K, with their orbits in a magnetic field, in our DFT code, in which at least one calculation stopped for want of memory: 63 s on 16 vCPUs (AMD EPYC).", "LAK Fermi sheets at 295 K, with their orbits in a magnetic field, in our DFT code (6 atoms): 30 s on 16 vCPUs (AMD EPYC).", "HSE06 Fermi sheets at 295 K, with their orbits in a magnetic field, in our DFT code, in which at least one calculation stopped for want of memory: 120 s on 16 vCPUs (Intel Xeon).", "HSE06 Fermi sheets at 295 K, with their orbits in a magnetic field, in our DFT code (6 atoms): 94 s on 16 vCPUs (Intel Xeon).", "r²SCAN with spin–orbit coupling Fermi sheets at 295 K, with their orbits in a magnetic field, in our DFT code, in which at least one calculation stopped for want of memory: 113 s on 16 vCPUs (Intel Xeon).", "r²SCAN with spin–orbit coupling Fermi sheets at 295 K, with their orbits in a magnetic field, in our DFT code (6 atoms): 46 s on 16 vCPUs (AMD EPYC).", "r²SCAN phonons and their Hall coefficient, in our DFT code (6 atoms): 972 s on 32 vCPUs (AMD EPYC).", "r²SCAN Fermi sheets at 295 K, for the sum over their triangles, in our DFT code (6 atoms): 357 s on 16 vCPUs (Intel Xeon).", "PBEsol Fermi sheets at 295 K, for the sum over their triangles, in our DFT code (6 atoms): 39 s on 16 vCPUs (AMD EPYC).", "LAK Fermi sheets at 295 K, for the sum over their triangles, in our DFT code (6 atoms): 327 s on 16 vCPUs (Intel Xeon).", "HSE06 Fermi sheets at 295 K, for the sum over their triangles, in our DFT code (6 atoms): 167 s on 16 vCPUs (Intel Xeon).", "r²SCAN with spin–orbit coupling Fermi sheets at 295 K, for the sum over their triangles, in our DFT code (6 atoms): 51 s on 16 vCPUs (AMD EPYC)."]}